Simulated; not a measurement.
{"formula": "SrBr2", "space_group": "Pnma", "property": "relaxed structure and formation energy", "method": {"name": "r²SCAN+rVV10", "program": "dft", "known_error": "On compounds with a large volume per atom in our tests, it missed measured formation enthalpies by 0.06 eV per atom and volumes by 1.7% on average. Its competing phases and elements may have used any of our builds. Put on one zero, their energies agreed within 0.13 meV per atom in nine of ten, but about one magnetic run in fifty ended in another state."}, "notes": ["A learned potential took the relaxation's first steps, and DFT finished it. No distortion of lower symmetry was looked for, except any that an order of spins or orbitals brings, so the crystal may be unstable against one.", "The hull is built from a list of measured and predicted phases of these elements, in the same method. Most of those were relaxed by a learned potential and then loosely by DFT, which in a few left the potential's cell as it was.", "A label such as Br1 counts that element's sites, in the structure's order.", "A real form can lie above another if it is made at high pressure or temperature. DFT can also misrank two forms, as r²SCAN puts rutile above anatase, and hcp Co above bcc.", "The gap of a halide in r²SCAN+rVV10 is typically 25 to 35% too narrow, by our tests."], "structure": {"cell": {"a": 11.279, "b": 4.675, "c": 7.753}, "sites": [["Sr", "4c", 0.1684, 0.25, 0.1377], ["Br", "4c", 0.3781, 0.25, 0.8833], ["Br", "4c", 0.3905, 0.25, 0.3817]], "relaxed_in": "r²SCAN+rVV10", "before_relaxation": {"source": "a calculated one from the Materials Project", "space_group": "Pnma", "cell": {"a": 11.396, "b": 4.738, "c": 7.833}, "sites": [["Sr", "4c", 0.1684, 0.25, 0.1314], ["Br", "4c", 0.374, 0.25, 0.8749], ["Br", "4c", 0.3912, 0.25, 0.3779]]}}, "values": {"formation_energy_eV_per_atom": -2.411, "energy_above_hull_meV_per_atom": 12, "cohesive_energy_eV_per_atom": 4.05, "band_gap_eV": 5.08, "gap_is_direct": true, "least_direct_gap_eV": 5.08, "density_g_per_cm3": 4.02, "volume_Å3_per_atom": 34.07, "magnetic_order": "none", "dimensions_of_bonding": 3, "is_polar": false, "nearest_neighbours_Å": {"Sr–Br": 3.06}, "neighbours": {"Sr": "7 Br (2 at 3.06, 1 at 3.08 and 4 at 3.14 Å)", "Br1": "3 Sr (2 at 3.06 and 1 at 3.08 Å)", "Br2": "4 Sr at 3.14 Å"}, "lowest_mixture_of_other_formulas": [{"formula": "SrBr3", "space_group": "P2_1/m", "share_of_atoms": 0.889, "formation_energy_eV_per_atom": -1.793, "structure_is_from": "Alexandria"}, {"formula": "Sr", "share_of_atoms": 0.111}], "energy_above_that_mixture_meV_per_atom": -817}, "measured": ["Measured on SrBr2 (P4/n): cohesive energy 271.8 kcal/mol (298 K).", "Measured on SrBr2 (P4/n): cohesive energy 263.6 kcal/mol.", "Measured on SrBr2 (P4/n): density 4216 kg/m³ (297 K).", "Measured on SrBr2 (tetragonal, P4/n): density 4.216 g/cm³ (298 K).", "Measured on SrBr2 (P4/n): density 4.21 g/cm³.", "Measured on SrBr2 (P4/n): formation enthalpy -717.97 kJ/mol (298 K).", "Measured on SrBr2 (P4/n): formation enthalpy -716 kJ/mol (298 K).", "Measured: volume 37.65 Å³/atom (diffraction)."], "notes_on_the_results": {"notes": ["Through its 7 Br, Sr shares edges with 8 Sr, and corners with 2 Sr.", "The formation energy is relative to fcc Sr (ferromagnetic in r²SCAN+rVV10, unlike the real metal; the moments lower that metal by about 8 meV per Sr atom) and solid Br₂.", "The crystal lies 12 meV per atom above another structure of this formula, a measured one (COD 1535424) in space group P4/n. That structure has a formation energy of −2.424 eV per atom and 31.7 Å³ per atom, and is listed with 30 atoms in its primitive cell. On its own mesh of k-points, that structure's gap is 5.1 eV in r²SCAN+rVV10.", "The relaxed crystal is itself among the listed phases, one from the Materials Project, and the Materials Project or the COD lists a sample in its space group.", "No moments survive from a start with parallel spins.", "The band gap is direct, at Γ."]}, "run_times": {"relaxation_and_ground_state": ["r²SCAN+rVV10 single point, 2 runs (12 atoms): 15 s (96 k-points) and 20 s (24 k-points, spin-polarised) on 4 vCPUs (AMD EPYC).", "r²SCAN+rVV10 relaxation (12 atoms, 24 k-points, 5 steps): 17 s on 4 vCPUs (AMD EPYC).", "r²SCAN+rVV10 single point with band energies (12 atoms, 30 k-points, bands at 62 k-points): 14 s on 16 vCPUs (AMD EPYC).", "r²SCAN+rVV10 single point with band energies (12 atoms, 30 k-points, bands at 10 k-points): 14 s on 4 vCPUs (AMD EPYC).", "Together these used 8.1 vCPU-minutes."]}}